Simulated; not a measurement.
{"property": "capture of carriers at a defect's level", "host": "zinc-blende GaAs", "formula": "GaAs", "space_group": "F-43m", "defect": "Ga on a site of As", "symbol": "Ga_As", "level": "(0/-1)", "series": ["Capture at the levels of Ga_As in zinc-blende GaAs", "Capture at the (0/-1) level of Ga_As in zinc-blende GaAs, alone and with a neighbouring defect", "Capture at the (0/-1) level of defects on a site of As in zinc-blende GaAs", "Capture at the (0/-1) level of Ga on an anion's site, in several hosts"], "method": "Every value is calculated by DFT, and not measured, in our plane-wave PAW DFT code. Each is under its method's name: the screened hybrid HSE06; DD-r²SCAN, which is r²SCAN with a share of 1/ε∞ = 0.086 of unscreened exact exchange; the middle-range hybrid HISS; or plain r²SCAN, whose gap is too narrow. The cell has 216 sites, on r²SCAN's lattice, with one mean-value k-point and smooth cutoffs centred on 300 eV (HSE06 and HISS) and 360 eV (DD-r²SCAN and r²SCAN). The defect's runs and the band edges take large frozen cores for As. Each charge's start came from a search of many sites, shapes and spins in r²SCAN and HSE06, on an earlier build. HSE06 relaxed those starts. To find two states that a downhill path joins, one charge's structure is then given the other charge and relaxed. Each method relaxed both states at those spins, and followed each along the line through the minima, with closed shells kept unpolarised. Lower electronic states were searched for at both minima's structures, and not at the other points. The points take a looser SCF tolerance than the default, which moved a test's energy by under 0.2 meV. Where the carrier leaves its orbital on the defect, the difference of the two curves is extended as a straight line. Levels have Kumagai and Oba's correction (Phys. Rev. B 89, 195205), and count from that method's own band edges. The ions beyond the cell are added, as a second vibration that a point charge displaces, to the relaxation energies, Huang–Rhys factors, light, barriers and cross-sections. Cross-sections follow Alkauskas, Yan and Van de Walle (Phys. Rev. B 90, 075202), on each method's anharmonic curves. All take HSE06's electron–phonon coupling with the bands within 26 meV of the edge, uncorrected for the cell's charge, and a point charge's Sommerfeld factor at HSE06's harmonic mean mass. That analysis is by our own code. There is no spin–orbit coupling, dispersion term, vibrational entropy or narrowing of the gap by vibrations.", "lab_check": {"result": "This kind missed most of the marks that were set before it was compared with measurements. Only its levels passed. The figures are HSE06's, mostly for Si, Ge and GaN, and no gate oxide or silicon nitride was checked.", "levels": "Passed in HSE06 and DD-r²SCAN, and missed in the other two. 55 of 57 were found, and missed by 0.13 eV on average (10% of the gap), and by up to 0.67. DD-r²SCAN's missed by 0.13, HISS's by 0.18 and r²SCAN's by 0.28. Differences within a host missed by 0.14 eV, which is 90% of their mean size, though those over 0.2 eV had the right sign in 93% of pairs. The only three in oxides (Ga₂O₃ and ZnO) were all about 0.4 eV too shallow (34 to 71% of their depth). HSE06's gaps of GaN and AlN are 8% too narrow, and the other hybrids' 5 to 16% too wide. Oxides' gaps may be further off.", "relaxation_energies": "Missed. 20 were too large by 0.17 eV on average (53% of the measured mean), as an offset and not a factor, and the other hybrids' were larger still. In GaN about 0.07 eV of that comes from how the measured ones are defined. Changes within a host were good to 28%, and those over 0.1 eV had the right sign in 96% of pairs. Ten phonon energies were 37% too low, largely as they leave out the ions beyond the cell.", "light": "Missed. All 16 energies were too low, by 0.45 eV on average (17%; DD-r²SCAN's missed by 12% and HISS's by 11%) and by up to 1.3 in ZnO, though changes over 0.2 eV within a host all had the right sign. Ten widths in GaN were within 11% on average, but their order was unreliable.", "cross_sections": "Missed badly. 30 of 44 got a value. The 16 that release under three times their relaxation energy were off by a median factor of 10, and by up to 10⁵. The other 14 were off by a median factor of about 6,000, and by up to 10¹⁰ or more, nearly all too low, as were all 7 at attractive centres.", "barriers": "Missed. The cross-sections' own had a value for only 11, which missed by 0.02 eV on average, or as much as their size. Of the 16 classical barriers on the curves, 8 were under 0.1 eV, and the rest were 0.12 to 2.3 eV. So a high barrier or a small cross-section here doesn't show that the real capture is slow."}, "known_error": "A random sample, of 69 levels of 25 defects, was repeated in HSE06 in a cell about twice as large, at one k-point. In gaps over 2 eV the levels moved by 0.3% of the gap on average, the relaxation energies by 1.5% of their mean and the barriers by 5% of theirs. In narrower gaps those were 1.3%, 7% and 27%, the last mostly in a few cases. Cross-sections typically moved under twofold, but at worst by over 10⁵ (in Ge). By the later, fuller set of those repeats, about one in nine distances between the minima, and one in seven Huang–Rhys factors, moved by 10% or more. Searching 26 crossings in all coordinates changed their barriers by about 20% of their mean, and lowered 5 by over 0.1 eV. In a small cell, VASP's HSE06 repeated 172 sums of the two relaxation energies to 0.3% of their mean in the wider gaps, and to 0.5% in the narrower. In one more it ended in another electronic state, and was 55% higher. A barrier that rests on an extended curve is rough. Searching 61 defects again, with three times the random moves, found a lower state at 7 of their 183 stable charges (4%).", "definitions": "Q is the mass-weighted distance along the straight line from the higher charge's minimum (x = 0) to the lower's (x = 1). A charge's relaxation energy is its energy at the other's structure above its own minimum. Its phonon energy is from the cell's curvature along Q about that minimum, and its Huang–Rhys factor counts the phonons in its relaxation. A barrier on the curves is the least classical energy at which the two states meet, with the carrier at its band's edge. Tunnelling or a crossing off the line can make a real activation energy far lower, and a repulsive centre's field adds to it. Marcus's is (released − λ)²/4λ, for the mean relaxation energy λ, where the two are within twofold. A capture is inverted if it releases more than the final charge's relaxation energy. Light's energies are vertical ones, between the level and that band's edge. They're given where they lie in the gap and both charges keep the carrier on the defect, and don't show that it glows. A width is at half height, for a Gaussian. It takes one vibration along the line for all those in the cell, and so is narrower than they would give wherever soft and stiff ones both take part. A cross-section is for direct capture by many phonons alone, into one final structure, and is the coefficient over √(3kT/m), with the density-of-states mass. It leaves out capture through excited or hydrogen-like states, other vibrations, Auger capture and light, so a real one can be far larger. The carrier is taken to be in its band, though many oxides trap holes by themselves. A host's atom between the sites, with an empty site beside it, has sometimes just swung aside by about 1 Å, with its bonds whole. A small v is a vacancy.", "notes_with_values_in_HSE06_unless_they_name_another_method": ["Some of these results are doubtful; see the notes after them."], "band_gap_eV": {"HSE06": 1.35, "DD-r²SCAN": 1.35, "HISS": 1.72, "r²SCAN": 0.96}, "level_above_valence_band_eV": {"HSE06": 0.46, "DD-r²SCAN": 0.39, "HISS": 0.62, "r²SCAN": 0.25}, "distance_between_the_minima_u½Å": {"HSE06": 3.38, "DD-r²SCAN": 2.71, "HISS": 4.02, "r²SCAN": 1.82}, "longest_move_of_an_atom_Å": {"HSE06": 0.31, "DD-r²SCAN": 0.24, "HISS": 0.38, "r²SCAN": 0.1}, "part_of_each_relaxation_energy_from_ions_beyond_the_cell_eV": 0.01, "states": [{"charge": 0, "net_spin_μB": 0, "structure_in_HSE06": "One Ga lies on a 4-fold site of As, with 4 Ga at 2.39 to 3.03 Å.", "relaxation_energy_eV": {"HSE06": 0.2, "DD-r²SCAN": 0.13, "HISS": 0.32, "r²SCAN": 0.08}, "phonon_energy_meV": {"HSE06": 12, "DD-r²SCAN": 11, "HISS": 13, "r²SCAN": 13}, "Huang_Rhys_factor": {"HSE06": 16.0, "DD-r²SCAN": 11.0, "HISS": 23.0, "r²SCAN": 5.4}}, {"charge": -1, "net_spin_μB": 1, "structure_in_HSE06": "One Ga lies on a 4-fold site of As, with 4 Ga at 2.39 to 2.55 Å.", "relaxation_energy_eV": {"HSE06": 0.44, "DD-r²SCAN": 0.31, "HISS": 0.61, "r²SCAN": 0.11}, "phonon_energy_meV": {"HSE06": 20, "DD-r²SCAN": 20, "HISS": 21, "r²SCAN": 16}, "Huang_Rhys_factor": {"HSE06": 21.0, "DD-r²SCAN": 15.0, "HISS": 29.0, "r²SCAN": 6.6}}], "electron_capture": {"reaction": "Ga_As(0) + e⁻ → Ga_As(-1)", "centre": "neutral", "energy_released_eV": {"HSE06": 0.89, "DD-r²SCAN": 0.96, "HISS": 1.1, "r²SCAN": 0.71}, "barrier_rests_on_an_extended_curve_in": "HSE06 and HISS", "barrier_on_the_curves_eV": {"HSE06": 0.07, "DD-r²SCAN": 0.15, "HISS": 0.08, "r²SCAN": 0.37}, "Marcus's_barrier_eV": {"HISS": 0.22, "r²SCAN": 0.99}, "emitted_light_eV": {"HSE06": 0.45, "DD-r²SCAN": 0.65, "HISS": 0.49, "r²SCAN": 0.6}, "its_width_at_0_K_eV": {"HSE06": 0.22, "DD-r²SCAN": 0.21, "HISS": 0.24, "r²SCAN": 0.12}, "absorbed_light_that_frees_the_carrier_eV": {"HSE06": 1.09, "DD-r²SCAN": 1.09, "HISS": 1.42, "r²SCAN": 0.79}, "direct_multiphonon_cross_section_at_300_K_cm²": {"HSE06": 7.5e-18, "DD-r²SCAN": 4.7e-19, "HISS": 6.2e-18}, "its_range_among_the_hybrids_in_decades": 1.2, "in_HSE06": {"coupling_eV_per_u½Å": 0.0015, "coupling_taken_at": "Ga_As(-1)", "Sommerfeld_factor_at_300_K": 1.0, "coefficient_at_300_K_cm³_per_s": 3.5e-10, "cross_section_cm²": {"150 K": 1.5e-18, "450 K": 1.2e-17}, "its_activation_energy_near_300_K_eV": 0.04}}, "hole_capture": {"reaction": "Ga_As(-1) + h⁺ → Ga_As(0)", "centre": "attractive", "energy_released_eV": {"HSE06": 0.46, "DD-r²SCAN": 0.39, "HISS": 0.62, "r²SCAN": 0.25}, "barrier_rests_on_an_extended_curve_in": "HSE06, DD-r²SCAN and HISS", "barrier_on_the_curves_eV": {"HSE06": "0.1 to 0.3, by where the extension begins", "DD-r²SCAN": "0.2 to 0.3, by where the extension begins", "HISS": "0.1 to 0.2, by where the extension begins", "r²SCAN": "not found, as too few points count"}, "Marcus's_barrier_eV": {"HISS": 0.01, "r²SCAN": 0.06}, "emitted_light_eV": {"HSE06": 0.26, "DD-r²SCAN": 0.26, "HISS": 0.3, "r²SCAN": 0.17}, "its_width_at_0_K_eV": {"HSE06": 0.1, "DD-r²SCAN": 0.09, "HISS": 0.12, "r²SCAN": 0.08}, "absorbed_light_that_frees_the_carrier_eV": {"HSE06": 0.9, "DD-r²SCAN": 0.7, "HISS": 1.23, "r²SCAN": 0.36}, "no_cross_section": "The curves give none."}, "agreement_between_methods": {"the_level_lies": {"in the gap's lower half": "HSE06, DD-r²SCAN, HISS and r²SCAN"}, "the_electron's_capture_is": {"inverted": "HSE06, DD-r²SCAN, HISS and r²SCAN"}, "the_hole's_capture_is": {"inverted": "HSE06, DD-r²SCAN, HISS and r²SCAN"}, "range_of_λ_among_the_hybrids_as_percent_of_its_mean": 74}, "atoms_in_HSE06": {"orbital_that_takes_the_carrier": "By Löwdin's projections at x = 0.5 and one k-point, which can make like atoms differ, it has 22% on Ga5 (mostly p) and 22% on Ga1 (mostly p), and 10% on the half of the atoms that is furthest from the defect.", "bonds_and_near_distances_that_change_most_Å_from_0_to_-1": ["Ga5–Ga1 3.027 → 2.546", "Ga5–As1 2.414 → 2.463", "Ga5–As2 2.413 → 2.462", "Ga5–As3 2.404 → 2.446", "Ga7–As2 2.500 → 2.461", "As1–Ga6 2.500 → 2.461"], "columns": "atom | place at x = 0, in Å from the defect's middle | move to x = 1, in Å | moments at x = 0 and 1, in μB | Bader charges likewise", "nearest_atoms": ["Ga1 | 0.00 0.00 0.00 | -0.10 -0.10 -0.10 | 0.00 0.22 | 0.02 -0.03", "Ga2 | 1.25 -1.61 1.25 | -0.01 0.06 -0.01 | 0.00 0.01 | 0.53 0.53", "Ga3 | 1.23 1.22 -1.66 | 0.00 -0.01 0.05 | 0.00 0.04 | 0.53 0.54", "Ga4 | -1.66 1.22 1.23 | 0.05 -0.01 0.00 | 0.00 0.04 | 0.53 0.54", "Ga5 | -1.76 -1.72 -1.76 | 0.18 0.18 0.18 | 0.00 0.21 | 0.70 0.61", "As1 | -0.08 -2.96 -2.97 | -0.05 0.00 0.00 | 0.00 0.05 | -0.79 -0.80", "As2 | -2.97 -2.96 -0.08 | 0.00 0.00 -0.05 | 0.00 0.05 | -0.79 -0.80", "As3 | -2.99 -0.06 -2.99 | 0.00 -0.05 0.00 | 0.00 0.04 | -0.80 -0.81", "Ga6 | -1.56 -4.38 -4.39 | 0.01 0.01 0.01 | 0.00 0.02 | 0.80 0.80", "Ga7 | -4.39 -4.38 -1.56 | 0.01 0.01 0.01 | 0.00 0.02 | 0.80 0.80"]}, "curves_in_HSE06": {"columns": "x | Q in u½Å | the cell's energy in eV above its own minimum, of Ga_As(0) | of Ga_As(-1). Brackets mark a point that the curve leaves out, as one charge's electrons are changing their state there or before it, and a dash one that wasn't obtained.", "points": ["-3.13 | -10.57 | 2.598 | –", "-2.36 | -7.97 | 1.413 | –", "-1.62 | -5.49 | 0.629 | (1.743)", "-0.87 | -2.95 | 0.166 | (1.197)", "0.00 | 0.00 | 0.000 | 0.427", "0.25 | 0.84 | 0.012 | 0.256", "0.50 | 1.69 | 0.046 | 0.122", "0.75 | 2.53 | 0.102 | 0.033", "1.00 | 3.38 | 0.183 | 0.000", "1.52 | 5.15 | (0.508) | 0.191", "1.90 | 6.41 | (0.986) | 0.635", "2.22 | 7.50 | – | 1.566", "2.43 | 8.23 | – | 2.667"]}, "host_crystal": {"primitive_cell_Å": ["2.8340 -2.8341 0.0000", "-2.8340 0.0000 -2.8340", "2.8340 2.8341 0.0000"], "supercell_matrix": [[3, 6, 3], [3, 0, 3], [3, 0, -3]], "nearest_image_Å": 17, "means_over_directions_in_r²SCAN": {"optical_permittivity": 11.67, "static_permittivity": 13.6, "mean_longitudinal_optical_phonon_meV": 36}, "masses_of_one_band_and_valley_in_HSE06": {"electron": {"density_of_states": 0.061, "harmonic_mean": 0.061}, "hole": {"density_of_states": 0.58, "harmonic_mean": 0.13}}}, "notes_on_the_results": {"notes_with_values_in_HSE06_unless_they_name_another_method": ["In the search for starts Ga_As(0) had another spin within 0.1 eV, so its spin is undecided.", "In r²SCAN the search's lowest Ga_As(0) had a net spin of 2 μB, but that method's values here are at HSE06's spin.", "In r²SCAN an atom ended over 0.25 Å from its start, so the values are for another structure than HSE06's.", "In this host bonds that should be equal can come out slightly unequal. "]}, "run_times": ["HSE06 relaxation and search for lower electronic states in our DFT code, 3 runs (216 atoms): 25 to 42 s each on one H100.", "HSE06 in our DFT code: both charges' relaxations, the points of both curves, and the searches for lower electronic states (216 atoms): 252 s on one H100.", "HSE06 relaxation of the perfect supercell, and band edges in the primitive cell, in our DFT code (216 atoms): 13 s on one H200.", "HSE06 electron–phonon couplings with the band edges in our DFT code (216 atoms): 178 s on one H100.", "DD-r²SCAN in our DFT code: both charges' relaxations, the points of both curves, and the searches for lower electronic states (216 atoms): 449 s on one H100.", "DD-r²SCAN relaxation of the perfect supercell, and band edges in the primitive cell, in our DFT code (216 atoms): 17 s on one H100.", "HISS in our DFT code: both charges' relaxations, the points of both curves, and the searches for lower electronic states (216 atoms): 359 s on one H100.", "HISS relaxation of the perfect supercell, and band edges in the primitive cell, in our DFT code (216 atoms): 24 s on one H100.", "r²SCAN in our DFT code: both charges' relaxations, the points of both curves, and the searches for lower electronic states (216 atoms): 2,547 s on 32 vCPUs (Intel Xeon 6975P-C).", "r²SCAN relaxation of the perfect supercell, and band edges in the primitive cell, in our DFT code (216 atoms): 34 s on 32 vCPUs (AMD EPYC)."]}